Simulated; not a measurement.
{"formula": "TlV2Cl8", "space_group": "C2/m", "property": "Bader charges", "method": {"name": "r²SCAN+U+rVV10 (U = 1 eV on V), with Bader's analysis of the density", "program": "our DFT code", "known_error": "In our tests on over 100 crystals, our DFT code's and VASP's mean charges of an element differed by 0.01 e in the median, and by about 0.3 e at most, in perchlorates, where our DFT code's match a calculation with all the electrons."}, "notes": ["A Bader charge is not an oxidation state: in a salt it's usually smaller, and in an alloy it also counts how the atoms share the space.", "Our own script averages the atoms' charges, and gives any maximum of the density on a bond between two like atoms of a non-metal or metalloid to those atoms.", "Electrons between the atoms, as in an electride, count as an atom's unless the density has a maximum there.", "The values leave out spin–orbit coupling.", "The remaining notes are on the crystal's structure and ground state.", "r²SCAN+U+rVV10 can choose the wrong magnetic order, or give one to a crystal that really has none."], "caution": "The crystal's structure or ground state is in some doubt; see the notes after the results.", "structure": {"cell": {"a": 12.653, "b": 6.789, "c": 7.893, "beta": 108.55}, "sites": [["Tl", "2a", 0, 0, 0], ["V", "4i", 0.2058, 0, 0.6888], ["Cl", "4i", 0.1735, 0, 0.3988], ["Cl", "4i", 0.3858, 0, 0.8176], ["Cl", "8j", 0.1265, 0.249, 0.7754]], "relaxed_in": "r²SCAN+U+rVV10 (U = 1 eV on V)", "starting_structure": "a calculated one from the Alexandria database"}, "values": {"mean_charges_e": {"Tl": 0.83, "V": 1.8, "Cl": -0.55}, "mean_basin_volumes_Å3": {"Tl": 31.3, "V": 10.2, "Cl": 32.6}}, "ground_state": {"method": "r²SCAN+U+rVV10", "program": "our DFT code", "energy_above_hull_meV_per_atom": 115, "magnetic_order": "ferromagnetic", "kind_of_order_is_decided_in_this_method": false}, "notes_on_the_results": {"notes": ["The basins leave out 3% of the cell, where the density is under 0.001 electrons per bohr³.", "The remaining notes are on the crystal's structure and ground state.", "The magnetic order is undecided, since the lowest states are too close to rank with confidence.", "The ground state's Fermi level lies about 0.2 eV below a gap of about 1.4 eV, with 1 hole between them for every 11 atoms.", "The crystal comes out as a metal with its U, which suits insulators: a U favours moments, and an order of charges or orbitals that would open a gap can be missed."]}, "run_times": {"this_property": ["Our DFT code, r²SCAN+U+rVV10 single point with Bader charges (11 atoms, 384 k-points, spin-polarised): 59 s on 16 vCPUs (Intel Xeon)."]}}